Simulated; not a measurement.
{"formula": "YOF", "space_group": "P4/nmm", "property": "dielectric response", "method": {"name": "r²SCAN perturbation theory, at 0 K", "program": "dft", "known_error": "In our tests against measurements, in r²SCAN, electronic permittivities of main-group and closed-shell compounds were typically 4% too high (65 crystals)."}, "notes": ["The indices and the reflectance, at normal incidence, hold well below the gap and above the vibrations, and the polarisability is by Clausius and Mossotti's relation. A single permittivity is a mean over directions, and the single index and the reflectance follow from the mean electronic permittivity. The principal indices are listed lowest first, and the birefringence is their spread.", "Tensors have x along a and y in the plane of a and b, and a Born tensor is that of the atom at its site's listed position, with a row for each direction of the field.", "The listed frequencies are harmonic, at Γ and transverse, with each degenerate set given once, and a negative one is imaginary. Stability away from Γ wasn't calculated.", "The remaining notes are on the crystal's structure and ground state.", "A crystal with this formula and space group has been made, but this one began from another, predicted structure, and needn't have the same arrangement of atoms.", "The gap in r²SCAN is typically 20 to 30% too narrow, by our tests."], "values": {"static_permittivity": null, "electronic_permittivity": 3.18, "ionic_permittivity": null, "refractive_index": 1.78, "principal_refractive_indices": [1.721, 1.815, 1.815], "birefringence": 0.094, "reflectance_below_the_gap": 0.079, "electronic_polarisability_Å3_per_formula_unit": 4.13, "static_permittivity_tensor": null, "electronic_permittivity_tensor": [[3.3, 0, 0], [0, 3.3, 0], [0, 0, 2.96]], "born_charges_e": [{"site": "Y", "mean": 3.6, "tensor": [[3.72, 0, 0], [0, 3.72, 0], [0, 0, 3.36]]}, {"site": "O", "mean": -2.27, "tensor": [[-2.63, 0, 0], [0, -2.63, 0], [0, 0, -1.55]]}, {"site": "F", "mean": -1.32, "tensor": [[-1.08, 0, 0], [0, -1.08, 0], [0, 0, -1.81]]}], "infrared_active_frequencies_cm-1": [-93, 351, 414, 532], "permittivity_that_each_adds": null, "other_optical_frequencies_cm-1": [123, 215, 271, 372, 375, 556], "highest_polar_longitudinal_frequency_cm-1": 626}, "measured": ["Measured: refractive index 1.728 (tetragonal, at 589 nm, middle principal value).", "Measured: refractive index 1.682 (tetragonal, at 589 nm, least principal value)."], "structure": {"origin_choice": 2, "cell": {"a": 3.866, "c": 5.495}, "sites": [["Y", "2c", 0.25, 0.25, 0.1971], ["O", "2a", 0.75, 0.25, 0], ["F", "2c", 0.25, 0.25, 0.5988]], "relaxed_in": "r²SCAN", "starting_structure": "a guess, made by putting other elements into a known structure and scaling its cell"}, "ground_state": {"method": "r²SCAN", "program": "dft", "energy_above_hull_meV_per_atom": 114, "magnetic_order": "none"}, "notes_on_the_results": {"notes": ["The static permittivity is too unsure to count as a result. A vibration at Γ is imaginary, at 93i cm⁻¹, so in r²SCAN the crystal would distort, unless zero-point motion or heat holds it. The ions' response holds only at a minimum. Moving the atoms along the vibration at 93i cm⁻¹ would lower the space group to Aem2 or Pmn2_1, or further, depending on how its components are combined. From the electrons and the real vibrations alone, the static permittivity would be 7.12 in the plane of a and b and 6.92 along c, with a mean of 7.06. That leaves out a polar vibration that came out imaginary or at zero, so a real crystal's value may be far higher for a field along that vibration's dipole.", "The lowest optical vibration's kinetic energy is 84% F and 15% Y, and the highest one's 98% O.", "The structure's symmetry forbids piezoelectricity.", "The remaining notes are on the crystal's structure and ground state.", "The crystal lies 114 meV per atom above another structure of this formula, a measured one (COD 2106385) in space group R-3m."]}, "run_times": {"this_property": ["r²SCAN DFPT Γ-point phonons, permittivity and Born charges with their ground state (6 atoms, 108 k-points, further k-points of its own for the field's response): 21 s on 4 vCPUs (AMD EPYC)."]}}